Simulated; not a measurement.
{"formula": "Zr4Rh", "space_group": "Cc", "property": "relaxed structure and formation energy", "method": {"name": "r²SCAN", "program": "dft", "known_error": "On alloys and other crystals with few anions or none in our tests, it missed measured formation enthalpies by 0.05 eV per atom and volumes by 1.5% on average. Its competing phases and elements may have used any of our builds. Put on one zero, their energies agreed within 0.13 meV per atom in nine of ten, but about one magnetic run in fifty ended in another state."}, "notes": ["A learned potential took the relaxation's first steps, and DFT finished it. No distortion of lower symmetry was looked for, except any that an order of spins or orbitals brings, so the crystal may be unstable against one.", "The hull is built from a list of measured and predicted phases of these elements, in the same method. Most of those were relaxed by a learned potential and then loosely by DFT, which in a few left the potential's cell as it was.", "In our tests the cohesive energies of 22 transition metals missed by 0.4 eV per atom on average, and a compound carries its elements' errors in proportion.", "The states at the Fermi level are averaged over about 0.1 eV.", "A label such as Zr1 counts that element's sites, in the structure's order.", "The formation energy is relative to ω-Zr (lower in r²SCAN than its usual form) and fcc Rh."], "structure": {"cell": {"a": 5.766, "b": 14.104, "c": 5.732, "beta": 115.49}, "sites": [["Zr", "4a", 0, 0.049, 0], ["Zr", "4a", 0.0184, 0.4425, 0.9446], ["Zr", "4a", 0.3001, 0.2517, 0.2706], ["Zr", "4a", 0.3348, 0.1573, 0.8054], ["Rh", "4a", 0.3915, 0.3552, 0.853]], "relaxed_in": "r²SCAN", "before_relaxation": {"source": "a calculated one from the Alexandria database", "space_group": "Cc", "cell": {"a": 5.763, "b": 14.203, "c": 5.742, "beta": 116.05}, "sites": [["Zr", "4a", 0, 0.0483, 0], ["Zr", "4a", 0.0163, 0.443, 0.9541], ["Zr", "4a", 0.3024, 0.2512, 0.2782], ["Zr", "4a", 0.3462, 0.1566, 0.8223], ["Rh", "4a", 0.392, 0.3557, 0.8567]]}}, "values": {"formation_energy_eV_per_atom": -0.261, "energy_above_hull_meV_per_atom": 93, "cohesive_energy_eV_per_atom": 5.9, "band_gap_eV": 0.0, "states_at_fermi_level_per_eV_per_atom": 0.91, "unenhanced_sommerfeld_coefficient_mJ_per_K2_per_mol_of_atoms": 2.14, "density_g_per_cm3": 7.39, "volume_Å3_per_atom": 21.04, "magnetic_order": "none", "dimensions_of_bonding": 3, "is_polar": true, "nearest_neighbours_Å": {"Zr–Rh": 2.72, "Zr–Zr": 2.98}, "neighbours": {"Zr1": "2 Rh at 2.72 and 2.85 Å and 10 Zr at 2.98 to 3.51 Å", "Zr2": "1 Rh at 2.72 Å and 11 Zr at 2.98 to 3.63 Å", "Zr3": "10 Zr at 3.00 to 3.36 Å and 4 Rh (2 at 3.00 to 3.04 and 2 at 3.47 to 3.57 Å)", "Zr4": "3 Rh (1 at 2.75, 1 at 2.81 and 1 at 3.39 Å) and 9 Zr at 3.03 to 3.63 Å", "Rh": "13 Zr at 2.72 to 3.74 Å"}, "lowest_mixture_of_other_formulas": [{"formula": "Zr7Rh3", "space_group": "P6_3mc", "share_of_atoms": 0.667, "formation_energy_eV_per_atom": -0.532, "structure_is_from": "Alexandria"}, {"formula": "Zr", "share_of_atoms": 0.333}], "energy_above_that_mixture_meV_per_atom": 93}, "notes_on_the_results": {"notes": ["Another structure of this formula, one from Alexandria in space group I4/m, lies 74 meV per atom below the crystal. That structure has a formation energy of −0.335 eV per atom and 20.8 Å³ per atom, and is listed with 5 atoms in its primitive cell. On its own mesh of k-points, that structure's gap is zero in r²SCAN.", "No lower state came from starting with parallel or opposed spins."]}, "run_times": {"relaxation_and_ground_state": ["The learned potential PET-MAD, first guess at the structure, which DFT may not use (10 atoms): 9 s on 4 vCPUs (AMD EPYC).", "r²SCAN single point, 2 runs (10 atoms): 36 s (192 k-points, light settings) and 40 s (48 k-points, spin-polarised) on 4 vCPUs (Intel Xeon).", "r²SCAN single point, 20 runs (10 atoms): from 8 s to 36 s (both of those: 192 k-points, spin-polarised, light settings) on 16 vCPUs, summing to 6.9 min.", "r²SCAN relaxation (10 atoms, 240 k-points, 8 steps): 43 s on 16 vCPUs (Intel Xeon).", "r²SCAN single point with band energies (10 atoms, 240 k-points, bands at 321 k-points): 40 s on 16 vCPUs (Intel Xeon).", "Together these used 2.3 vCPU-hours."]}}